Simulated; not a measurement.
{"formula": "Li8N2Te", "space_group": "I4_1md", "property": "point defect", "of": {"defect": "Li vacancy", "site": ["Li", "16c", 0.1861, 0.2456, 0.5476]}, "method": {"name": "HSE06 supercell at one k-point, with the atoms held where r²SCAN left them after a search in PBEsol, and corrected for its size", "program": "VASP 6.6.1, with our DFT code for the band gap and the permittivities, and pydefect 0.10.1 for the correction", "known_error": "This sort of defect wasn't checked systematically, but donors' levels deeper than 0.1 eV were 0.3 eV from measured ones on average, and anion vacancies' 0.5 eV; it binds localised holes less deeply than our study in r²SCAN, by up to 2 eV in the widest gaps."}, "notes": ["The remaining notes are on the crystal's structure and ground state.", "The gap in r²SCAN is typically 20 to 30% too narrow, by our tests."], "caution": "Some of these results are doubtful; see the notes after them.", "values": {"host_band_gap_eV": 3.39, "stable_charges": [0, -1], "further_charges_may_be_stable": true, "transition_levels": [{"charges": "0/-1", "above_valence_band_eV": 0.42, "below_conduction_band_eV": 2.97}]}, "structure": {"cell": {"a": 7.167, "c": 10.191}, "sites": [["Li", "4a", 0, 0, 0], ["Li", "4a", 0, 0, 0.4178], ["Li", "8b", 0, 0.1542, 0.1845], ["Li", "16c", 0.1861, 0.2456, 0.5476], ["N", "8b", 0, 0.269, 0.3759], ["Te", "4a", 0, 0, 0.7296]], "relaxed_in": "r²SCAN", "starting_structure": "a calculated one from the Materials Project"}, "ground_state": {"method": "r²SCAN", "program": "our DFT code", "energy_above_hull_meV_per_atom": 0, "magnetic_order": "none"}, "notes_on_the_results": {"notes": ["Charges from +1 to −1 were calculated, in a supercell of 88 atoms whose images lie 10.1 Å apart. There, at one mean-value k-point, away from Γ, VASP relaxed eleven defect structures with PBEsol, and then, with r²SCAN, the best at each charge that the defect held. A relaxation stops, often at its first step in the second functional, once it is predicted to gain under 4 meV more in the first or 8 meV in the second, and that gain is counted. One that runs out of steps may have up to 50 meV left. The size correction (after Kumagai and Oba) uses a static permittivity of 14.9 to 15.2 by axis. Of three sites it is on the one that is lowest at a charge of −1, by 0.00 and 0.98 eV in PBEsol. Its other charges were started only there, and on another site its levels may differ. Of the four sites that Li has, only three were calculated.", "VASP then ran HSE06 on two of the defect's structures and on the perfect cell, with the atoms held. Those are the states that were stable in r²SCAN or might become so, and the hybrid hasn't tested any other charge. The valence-band top is the perfect cell's highest level, moved by r²SCAN's step from its k-point to the true top, and the gap of 3.4 eV is HSE06's by our DFT code. These values leave out spin–orbit coupling, which narrows the ground state's gap by 0.04 eV.", "As the Fermi level rises through the gap, the defect's charge goes from 0 to −1. (0/−1) lies 0.42 eV above the valence-band top and 2.97 eV below the conduction-band bottom. No positive state was found to be stable in the gap (but no starting structure put a second hole into the first one's distortion).", "Counting from the valence-band top, the study from r²SCAN's energies, in the same gap, has (0/−1) at 0.64 eV. That study's energy at a charge of 0 isn't plain r²SCAN's, whose self-interaction tends to spread a carrier. The trapped hole's energy is taken from its orbital, as calculated in the same structure without that carrier.", "At a charge of −1, one Li atom nearby moves 1.6 Å, into the empty site (so that the vacancy is then on that atom's site), and then has 2 N at 1.98 to 2.02 Å. At a charge of 0, with one unpaired electron and 53% of the atoms' spin on one N, one Li atom nearby moves 1.7 Å, into the empty site (so that the vacancy is then on that atom's site), and then has 2 N at 1.96 to 2.08 Å.", "With self-interaction taken out, the study in r²SCAN traps a hole 0.64 eV from the valence-band top, at a charge of 0. Methods can differ by half an eV or more on such a carrier, even on one structure.", "At a charge of −1 and 0 the vacancy has moved from the site that is named to a neighbouring one, which may be of another kind. Only the nearest neighbours are listed, so longer bonds may be left out.", "HSE06 often makes so wide a gap too narrow, by a few tenths of an eV or, in the widest, by over 2 eV, so levels may lie further from one edge or both than is given, and one just inside the true gap may be missed."]}, "run_times": {"this_property": ["Our DFT code, r²SCAN single point (22 atoms, 75 k-points): 12 s on 4 vCPUs (AMD EPYC).", "Our DFT code, HSE06 single point with band energies (22 atoms, 75 k-points, bands at 4 k-points): 1.8 min on 16 vCPUs (AMD EPYC).", "Our DFT code, r²SCAN single point with band energies (22 atoms, 75 k-points, bands at 4 k-points): 11 s on 4 vCPUs (AMD EPYC).", "Our DFT code, r²SCAN DFPT Γ-point phonons, permittivity and Born charges with their ground state (22 atoms, 75 k-points, further k-points of its own for the field's response): 39 s on 16 vCPUs (AMD EPYC).", "pydefect, finite-size charge corrections, 18 runs: 2 to 6 s each on 4 vCPUs (AMD EPYC), summing to 57 s.", "Its runs, timed or not, include those on the perfect crystal, and the semilocal search for the defect's structures."]}}